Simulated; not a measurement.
{"formula": "Ba2Cu2PaSe5", "space_group": "C2/m", "property": "electric field gradients and quadrupole couplings", "method": {"name": "r²SCAN+rVV10", "program": "dft", "known_error": "In our tests on 74 crystals, none a known magnet or with a U, 83 quadrupole couplings lay typically 10% from the measured ones, but small ones can be far off, and in four salts with nearly degenerate d orbitals Fe's Mössbauer splittings were mostly 1.6 to 3 times too large."}, "notes": ["The gradients are for atoms at rest. Vzz is the tensor's principal value of largest size. A coupling is the size of eQVzz/h, for the isotope's tabulated quadrupole moment Q (Stone, IAEA, INDC(NDS)-0833, 2021). A site's number counts its element's sites in the structure's order.", "Spin–orbit coupling is left out, which can move the gradients at and beside Pa. In our tests it moved some heavy elements' by next to nothing, and Bi's in Bi₂Se₃ by over half.", "The gradients are those of the magnetic state, whose order, uneven filling of the orbitals or slight distortion can give a site a gradient or an asymmetry that the structure's symmetry forbids. Where it makes a site's atoms differ, the largest is given. An NQR line leaves out the hyperfine field of that order, which would split it.", "The remaining notes are on the crystal's structure and ground state.", "Few compounds of Pa have been made, so a missing competing phase is likelier than usual.", "A partly filled 5f shell has several states in r²SCAN, and a calculation can end in one that is up to 0.1 eV per atom above the lowest, with another gap and another ranking of the magnetic orders.", "r²SCAN puts the filled 5f levels of protactinium too high and the empty ones too low, so the real gap may be much wider than r²SCAN's.", "The ground state's band edges weren't searched for again with spin–orbit coupling, so its gap with that may be too wide. The ground state's two gaps alone don't show whether spin–orbit coupling has inverted the bands.", "With spin–orbit coupling a gap in r²SCAN+rVV10 is usually too narrow, unless the bands are inverted, so it needn't be nearer the real one than the gap without.", "r²SCAN+rVV10 can choose the wrong magnetic order, or give one to a crystal that really has none."], "caution": "Some of these results are doubtful; see the notes after them.", "values": {"sites": {"Ba": {"Vzz_1e21_V_per_m2": 5.53, "asymmetry": 0.63, "isotope": "137Ba", "quadrupole_coupling_size_MHz": 31.5, "highest_NQR_line_MHz": 16.8}, "Cu": {"Vzz_1e21_V_per_m2": 1.7, "asymmetry": 0.29, "Vzz_axis": "towards a neighbouring Se", "isotope": "63Cu", "quadrupole_coupling_size_MHz": 9.03, "highest_NQR_line_MHz": 4.58}, "Pa": {"Vzz_1e21_V_per_m2": null}, "Se1": {"Vzz_1e21_V_per_m2": 15.3, "asymmetry": 0.32}, "Se2": {"Vzz_1e21_V_per_m2": 11.5, "asymmetry": 0.81}, "Se3": {"Vzz_1e21_V_per_m2": 7.68, "asymmetry": 0.05}}}, "structure": {"cell": {"a": 14.04, "b": 4.24, "c": 9.694, "beta": 115.74}, "sites": [["Ba", "4i", 0.1753, 0, 0.6953], ["Cu", "4i", 0.4482, 0, 0.7092], ["Pa", "2a", 0, 0, 0], ["Se", "2d", 0, 0.5, 0.5], ["Se", "4i", 0.1478, 0, 0.3131], ["Se", "4i", 0.382, 0, 0.0624]], "relaxed_in": "r²SCAN+rVV10", "starting_structure": "a guess, made by putting other elements into another crystal's structure, and relaxing or resizing it with learned potentials"}, "ground_state": {"method": "r²SCAN+rVV10", "program": "dft", "energy_above_hull_meV_per_atom": 0, "magnetic_order": "antiferromagnetic"}, "notes_on_the_results": {"notes": ["In 10²¹ V/m², Vzz comes out as −18.2 (asymmetry 0.80) at Pa. That isn't given as a value, since the f shell may be partly filled, and this calculation can't be relied on for which of its orbitals are filled.", "By Löwdin's projections, Cu's d orbitals hold 9.78 electrons, and dxy + dx²−y² − (dxz + dyz)/2 − dz² is +0.02, with z along the axis of Vzz. These counts move charge from anions to cations, so they compare only between sites with like neighbours, and to about 0.03 electron. A positive imbalance makes Vzz more positive, but uneven p orbitals, which aren't counted, often outweigh it.", "Where the asymmetry is near 1, Vzz's sign and axis say little.", "The remaining notes are on the crystal's structure and ground state.", "The ground state's moments on protactinium are the spins alone, without the orbital moments that spin–orbit coupling brings. The real moments on protactinium, and their order, may be quite different, or they may vanish.", "Against the structure on which the magnetic orders were first compared, the lowest one's relaxation strains the crystal by up to 1.5% and shifts atoms by up to 0.06 Å."]}, "run_times": {"this_property": ["r²SCAN+rVV10 single point with electric field gradients (20 atoms, 240 k-points, spin-polarised): 13 min on 32 vCPUs (Intel Xeon).", "r²SCAN+rVV10 single point (20 atoms, 240 k-points, spin-polarised): 16 min on 32 vCPUs (Intel Xeon).", "Together these used 15 vCPU-hours."]}}